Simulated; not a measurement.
{"formula": "La2Pd3Ge4Si", "space_group": "P-4m2", "property": "relaxed structure and formation energy", "method": {"name": "r²SCAN", "program": "dft", "known_error": "On alloys and other crystals with few anions or none in our tests, it missed measured formation enthalpies by 0.05 eV per atom and volumes by 1.5% on average. Its competing phases and elements may have used any of our builds. Put on one zero, their energies agreed within 0.13 meV per atom in nine of ten, but about one magnetic run in fifty ended in another state."}, "notes": ["A learned potential took the relaxation's first steps, and DFT finished it. No distortion of lower symmetry was looked for, except any that an order of spins or orbitals brings, so the crystal may be unstable against one.", "The hull is built from a list of measured and predicted phases of these elements, in the same method. Most of those were relaxed by a learned potential and then loosely by DFT, which in a few left the potential's cell as it was.", "In our tests the cohesive energies of 22 transition metals missed by 0.4 eV per atom on average, and a compound carries its elements' errors in proportion.", "The states at the Fermi level are averaged over about 0.1 eV.", "A label such as Pd1 counts that element's sites, in the structure's order.", "Our list of phases has no other structure of this formula, so none was compared."], "structure": {"cell": {"a": 4.389, "c": 10.132}, "sites": [["La", "2g", 0, 0.5, 0.2523], ["Pd", "1a", 0, 0, 0], ["Pd", "2g", 0, 0.5, 0.624], ["Ge", "1c", 0.5, 0.5, 0.5], ["Ge", "1d", 0, 0, 0.5], ["Ge", "2g", 0, 0.5, 0.8676], ["Si", "1b", 0.5, 0.5, 0]], "relaxed_in": "r²SCAN", "before_relaxation": {"source": "a calculated one from the Alexandria database", "space_group": "P-4m2", "cell": {"a": 4.399, "c": 10.247}, "sites": [["La", "2g", 0, 0.5, 0.2515], ["Pd", "1a", 0, 0, 0], ["Pd", "2g", 0, 0.5, 0.6265], ["Ge", "1c", 0.5, 0.5, 0.5], ["Ge", "1d", 0, 0, 0.5], ["Ge", "2g", 0, 0.5, 0.8678], ["Si", "1b", 0.5, 0.5, 0]]}}, "values": {"formation_energy_eV_per_atom": -0.758, "energy_above_hull_meV_per_atom": 73, "cohesive_energy_eV_per_atom": 4.79, "band_gap_eV": 0.0, "states_at_fermi_level_per_eV_per_atom": 0.38, "unenhanced_sommerfeld_coefficient_mJ_per_K2_per_mol_of_atoms": 0.89, "density_g_per_cm3": 7.79, "volume_Å3_per_atom": 19.52, "magnetic_order": "none", "dimensions_of_bonding": 3, "is_polar": false, "nearest_neighbours_Å": {"Pd–Ge": 2.47, "Ge–Si": 2.57, "La–Ge": 3.33}, "neighbours": {"La": "8 Ge at 3.33 Å, 6 Pd (4 at 3.35 and 2 at 3.37 Å) and 2 Si at 3.37 Å [1 more Ge at 3.90 Å]", "Pd1": "4 Ge at 2.57 Å, 4 Si at 3.10 Å and 4 La at 3.37 Å", "Pd2": "5 Ge (1 at 2.47 and 4 at 2.53 Å) and 4 La at 3.35 Å", "Ge1 and Ge2": "4 Pd at 2.53 Å, 4 Ge at 3.10 Å and 4 La at 3.33 Å", "Ge3": "3 Pd (1 at 2.47 and 2 at 2.57 Å), 2 Si at 2.57 Å and 4 La at 3.33 Å [1 more La at 3.90 Å]", "Si": "4 Ge at 2.57 Å, 4 Pd at 3.10 Å and 4 La at 3.37 Å"}, "shortest_distances_of_other_pairs_Å": {"Pd–Pd": 3.99}, "lowest_mixture_of_other_formulas": [{"formula": "La2Pd3Ge5", "space_group": "Ibam", "share_of_atoms": 0.8, "formation_energy_eV_per_atom": -0.821, "structure_is_by_analogy": true}, {"formula": "La2Pd3Si5", "space_group": "Ibam", "share_of_atoms": 0.2, "formation_energy_eV_per_atom": -0.872, "structure_is_by_analogy": true}], "energy_above_that_mixture_meV_per_atom": 73}, "notes_on_the_results": {"notes": ["The formation energy is relative to double hcp La, fcc Pd (ferromagnetic in r²SCAN, unlike the real metal; the moments lower that metal by about 10 meV per Pd atom), diamond Ge and diamond Si.", "No lower state came from starting with parallel spins."]}, "run_times": {"relaxation_and_ground_state": ["The learned potential PET-MAD, first guess at the structure, which DFT may not use (10 atoms): 14 s on 4 vCPUs (AMD EPYC).", "r²SCAN single point, 5 runs (10 atoms): from 14 s (192 k-points, light settings) to 26 s (432 k-points) on 4 vCPUs (AMD EPYC), summing to 1.8 min.", "r²SCAN relaxation (10 atoms, 196 k-points, 4 steps): 27 s on 4 vCPUs (AMD EPYC).", "r²SCAN single point with band energies (10 atoms, 256 k-points, bands at 115 k-points): 14 s on 16 vCPUs (AMD EPYC).", "Together these used 13 vCPU-minutes."]}}